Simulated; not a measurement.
{"material": "amorphous SiO₂/largely crystalline HfO₂ with an oxide layer of 50% Ca and 50% Po", "family": "dipole layers between amorphous silica and largely crystalline hafnia", "design": {"dopant": "Ca", "codopant": "Po", "share": 50}, "added_cations_1e14_per_cm2": {"Ca": 3.63, "Po": 3.63}, "method": "Learned potentials made this structure. NEP89 quenched the two films, and PET-MAD relaxed them, and then, with every mass set to 25 u, melted the middle of the stack at 5000 K, held it at 3200 K for 4.5 ps, cooled it to 1400 K in 9 ps and then to 100 K, and relaxed it. r²SCAN at 500 eV (PAW, Γ point, dipole correction) then relaxed it for up to 12 steps, towards 0.12 eV/Å. Atoms tagged 0 stayed where the potentials put them, and those tagged 2 moved as one body. The undoped stacks' and crystalline oxides' values were calculated beforehand in the DFT code, with the same PAW files. A threshold shift is the vacuum step of a blank, which is the same stack with a layer of HfO₂, less this stack's.", "check_against_measurements": "This method missed its check: for six elements, differences between mean shifts were 0.32 V off, where 0.25 was allowed and predicting no change gives 0.44. That supports a large change's direction, and not its size. The other quantities are unchecked. No measured shift was compared for Ca. No measured shift was compared for Po.", "limits": "There is no silicon channel, gate metal or fixed charge, and the layer was put at the interface by hand. The potentials have no explicit long-range electrostatics. PET-MAD's energies favour large dipoles more than r²SCAN's do, so it probably exaggerates differences between layers. The slab's free faces can set its gap. The melt's height is fixed by an assumed volume for each oxide, which the added thickness mostly repeats.", "note": "This is one small glass. Its step scatters from glass to glass by 0.6 to 1.2 V, depending on the layer, so only the mean of many is a prediction. A state's shares are as the DFT code divides it among the atoms, and another division would give other shares.", "zero_of_the_shifts": "The blank only adds HfO₂ to HfO₂, which should shift nothing, yet its vacuum step lies 0.26 ± 0.05 V from that of the stack with no layer, for an unknown cause. So the zero of these shifts is unsure by about that much, and those from the blank were mostly more negative than the measured ones.", "threshold_shift_of_all_cells_V": {"mean": -0.968, "standard_error": 0.074, "cells": 127, "mean_from_the_stack_with_no_layer": -0.707}, "r2SCAN": {"vacuum_step_hafnia_less_silica_eV": -1.041, "slab_gap_eV": 2.58, "highest_filled_state_shares": {"Si": 0.01, "O": 0.94, "Hf": 0.04, "Ca": 0.01, "Po": 0.0}, "lowest_empty_state_shares": {"Si": 0.05, "O": 0.47, "Hf": 0.0, "Ca": 0.0, "Po": 0.48}, "threshold_shift_V": -0.439, "largest_force_left_eV_per_angstrom": 0.174, "dopants": {"Ca": {"effective_coordination_number": 4.88, "oxygen_bond_angstrom": 2.371, "share_of_its_oxygens_on_Si": 0.5, "share_of_its_oxygens_on_Hf": 0.61}, "Po": {"effective_coordination_number": 3.65, "oxygen_bond_angstrom": 2.089, "share_of_its_oxygens_on_Si": 0.43, "share_of_its_oxygens_on_Hf": 0.5}}, "Si_O_Si_bridges": 42, "oxygens_on_one_Si": 13, "O_O_bonds": 0}, "structure_from_the_learned_potentials": {"cell_angstrom": [10.5, 10.5, 29.0], "elements": "Si O Si O O O O O O Si O O Si O O O Si O O O Si O O O Si O O O O O Si O Si Si Si Si Si Si O O O O O Si Si O O O Si O O Si O Si Si O O Si O Si O O O O Si O O O O O Si O O Hf O O O O O O O O Hf Hf O Hf O O Hf O O O O O O O O O Hf Hf Hf Hf Hf Hf Hf O Hf O O O O O Hf Hf Hf Hf O O O Hf O O O Hf O O O Hf O O O O O Hf Hf O O O O Hf O Hf O O Ca O Po O Po O Ca O Ca Po O O O O Po O O O O Ca", "tags": "00101001100001000111111100000101000011100011011011010110011001000110111021122122111211212121211222121211122111121121221122221122221212211212122111111111111111111111", "positions_angstrom": [[4.132, 8.754, 5.839], [2.688, 8.373, 5.137], [2.687, 1.277, 14.7], [7.721, 10.191, 6.2], [8.14, 8.93, 12.844], [3.812, 10.216, 6.447], [1.936, 1.716, 5.957], [4.968, 2.03, 9.995], [4.878, 8.227, 14.305], [5.612, 3.394, 6.551], [0.353, 2.418, 8.047], [10.269, 0.332, 6.553], [8.254, 7.881, 8.374], [9.25, 5.36, 10.682], [8.756, 3.938, 7.809], [3.432, 5.638, 8.257], [9.342, 2.672, 8.64], [2.439, 2.376, 10.622], [7.977, 0.982, 12.064], [6.793, 3.175, 11.098], [7.524, 10.385, 13.155], [7.497, 6.433, 12.214], [6.893, 2.528, 13.824], [1.385, 6.286, 9.886], [0.407, 1.832, 6.509], [3.043, 1.366, 8.226], [9.001, 9.326, 8.357], [4.945, 4.82, 6.127], [0.233, 7.231, 5.458], [4.184, 8.78, 12.041], [9.237, 6.753, 5.897], [3.454, 7.896, 9.712], [8.638, 3.799, 6.182], [2.546, 6.866, 8.882], [3.883, 5.871, 6.702], [1.753, 7.31, 5.984], [3.159, 9.021, 10.828], [7.76, 1.957, 15.114], [1.619, 8.847, 11.397], [9.83, 2.774, 5.681], [2.514, 5.866, 5.807], [5.71, 3.415, 8.155], [9.557, 2.855, 10.205], [9.865, 3.964, 11.336], [7.04, 8.724, 5.981], [8.466, 7.086, 14.73], [0.022, 8.481, 19.981], [8.46, 1.379, 8.162], [5.622, 3.611, 9.908], [5.914, 10.375, 13.253], [4.424, 7.41, 6.727], [7.69, 5.952, 10.629], [5.634, 8.903, 5.177], [8.496, 7.359, 13.169], [7.558, 2.555, 12.321], [9.16, 6.843, 7.52], [8.917, 5.226, 5.469], [3.476, 1.505, 9.771], [8.01, 7.406, 9.886], [3.354, 1.25, 6.658], [6.888, 8.104, 7.502], [3.391, 10.468, 10.287], [7.098, 3.296, 5.885], [4.581, 2.198, 6.146], [8.854, 0.055, 7.312], [1.186, 1.058, 15.467], [4.406, 4.361, 10.798], [1.863, 7.658, 7.604], [10.075, 7.15, 12.665], [8.169, 0.366, 14.612], [4.548, 9.539, 13.425], [8.114, 7.74, 5.234], [9.157, 1.469, 23.809], [6.98, 1.496, 18.329], [8.09, 5.006, 20.236], [6.348, 1.467, 23.859], [9.158, 4.971, 23.806], [8.017, 8.482, 20.218], [1.418, 3.218, 22.047], [3.913, 8.468, 23.81], [8.181, 3.257, 18.322], [0.036, 4.954, 19.479], [1.409, 8.387, 18.525], [10.452, 10.216, 23.436], [5.21, 5.026, 19.916], [3.885, 3.415, 19.653], [3.908, 1.474, 23.805], [2.802, 5.79, 12.6], [7.785, 1.469, 22.336], [5.585, 2.891, 18.662], [3.949, 6.717, 21.85], [2.326, 2.373, 13.566], [9.164, 8.47, 23.809], [2.664, 8.41, 20.209], [2.696, 5.024, 20.246], [3.905, 4.972, 23.81], [6.347, 4.967, 23.86], [3.943, 3.225, 21.85], [6.75, 4.871, 18.569], [5.202, 6.718, 23.436], [6.674, 8.497, 18.691], [2.537, 4.969, 22.334], [9.614, 3.128, 19.695], [9.379, 6.678, 19.673], [3.978, 6.643, 19.725], [6.668, 3.218, 22.046], [10.455, 6.718, 23.431], [6.754, 1.705, 16.337], [8.131, 10.085, 18.112], [8.034, 1.392, 20.154], [0.11, 1.352, 19.853], [9.194, 3.217, 21.852], [1.314, 5.022, 17.798], [2.864, 3.71, 12.013], [7.785, 4.969, 22.335], [3.972, 10.087, 19.721], [9.197, 10.217, 21.852], [1.098, 4.969, 23.857], [7.913, 6.717, 18.277], [9.46, 10.234, 19.714], [1.098, 1.467, 23.863], [6.354, 8.47, 23.861], [6.671, 10.217, 22.044], [5.197, 3.219, 23.434], [5.349, 6.755, 18.105], [6.667, 4.71, 16.644], [6.673, 6.72, 22.049], [5.205, 10.217, 23.434], [1.421, 10.219, 22.047], [3.948, 10.215, 21.853], [2.657, 6.745, 18.091], [9.198, 6.72, 21.849], [3.554, 1.74, 15.961], [2.54, 8.47, 22.336], [2.534, 1.469, 22.336], [3.171, 1.479, 20.057], [3.023, 3.851, 17.888], [1.424, 6.72, 22.042], [0.088, 6.953, 17.912], [10.448, 3.217, 23.436], [8.927, 3.461, 12.582], [7.79, 8.469, 22.337], [1.105, 8.467, 23.859], [5.17, 8.363, 20.015], [0.392, 3.366, 14.372], [6.379, 8.581, 16.601], [4.697, 5.894, 13.158], [8.992, 2.902, 15.391], [4.528, 7.678, 16.328], [6.584, 5.181, 9.824], [8.767, 5.189, 16.075], [0.609, 4.92, 16.008], [4.902, 3.546, 15.884], [0.12, 7.642, 10.767], [0.795, 4.132, 11.998], [0.409, 3.01, 17.928], [2.952, 9.717, 18.021], [0.298, 10.069, 17.843], [1.588, 1.308, 17.556], [5.679, 10.494, 18.798], [4.471, 5.887, 15.307], [4.437, 3.926, 13.513], [3.327, 10.43, 13.994], [8.571, 9.031, 16.087]]}, "structure_after_r2SCAN": {"cell_angstrom": [10.5, 10.5, 29.0], "elements": "Si O Si O O O O O O Si O O Si O O O Si O O O Si O O O Si O O O O O Si O Si Si Si Si Si Si O O O O O Si Si O O O Si O O Si O Si Si O O Si O Si O O O O Si O O O O O Si O O Hf O O O O O O O O Hf Hf O Hf O O Hf O O O O O O O O O Hf Hf Hf Hf Hf Hf Hf O Hf O O O O O Hf Hf Hf Hf O O O Hf O O O Hf O O O Hf O O O O O Hf Hf O O O O Hf O Hf O O Ca O Po O Po O Ca O Ca Po O O O O Po O O O O Ca", "tags": "00101001100001000111111100000101000011100011011011010110011001000110111021122122111211212121211222121211122111121121221122221122221212211212122111111111111111111111", "positions_angstrom": [[4.132, 8.754, 5.839], [2.688, 8.373, 5.137], [2.551, 1.08, 14.646], [7.721, 10.191, 6.2], [8.081, 8.863, 12.752], [3.812, 10.216, 6.447], [1.936, 1.716, 5.957], [4.952, 2.038, 9.987], [4.841, 8.087, 14.258], [5.612, 3.394, 6.551], [0.353, 2.418, 8.047], [10.269, 0.332, 6.553], [8.254, 7.881, 8.374], [9.202, 5.27, 10.655], [8.756, 3.938, 7.809], [3.432, 5.638, 8.257], [9.342, 2.672, 8.64], [2.4, 2.352, 10.593], [7.881, 0.904, 11.976], [6.799, 3.181, 11.044], [7.435, 10.305, 13.074], [7.477, 6.369, 12.179], [6.79, 2.432, 13.739], [1.369, 6.316, 9.895], [0.407, 1.832, 6.509], [3.043, 1.366, 8.226], [9.001, 9.326, 8.357], [4.945, 4.82, 6.127], [0.233, 7.231, 5.458], [4.136, 8.654, 12.001], [9.237, 6.753, 5.897], [3.444, 7.93, 9.66], [8.638, 3.799, 6.182], [2.546, 6.866, 8.882], [3.883, 5.871, 6.702], [1.753, 7.31, 5.984], [3.146, 9.02, 10.802], [7.606, 1.847, 15.055], [1.584, 8.89, 11.323], [9.83, 2.774, 5.681], [2.514, 5.866, 5.807], [5.71, 3.415, 8.155], [9.556, 2.781, 10.208], [9.816, 3.9, 11.34], [7.04, 8.724, 5.981], [8.469, 7.019, 14.651], [-0.124, 8.238, 19.877], [8.46, 1.379, 8.162], [5.587, 3.623, 9.9], [5.828, 10.274, 13.187], [4.424, 7.41, 6.727], [7.674, 5.908, 10.598], [5.634, 8.903, 5.177], [8.482, 7.31, 13.095], [7.498, 2.481, 12.266], [9.16, 6.843, 7.52], [8.917, 5.226, 5.469], [3.471, 1.497, 9.769], [8.037, 7.373, 9.877], [3.354, 1.25, 6.658], [6.888, 8.104, 7.502], [3.435, 10.479, 10.327], [7.098, 3.296, 5.885], [4.581, 2.198, 6.146], [8.854, 0.055, 7.312], [1.044, 0.844, 15.37], [4.37, 4.332, 10.832], [1.863, 7.658, 7.604], [10.052, 7.152, 12.541], [8.066, 0.276, 14.532], [4.492, 9.392, 13.392], [8.114, 7.74, 5.234], [8.997, 1.221, 23.692], [6.827, 1.255, 18.227], [7.942, 4.755, 20.119], [6.188, 1.218, 23.742], [8.998, 4.723, 23.69], [7.872, 8.242, 20.101], [1.258, 2.969, 21.931], [3.753, 8.219, 23.693], [8.046, 2.998, 18.218], [-0.113, 4.72, 19.4], [1.233, 8.144, 18.406], [10.292, 9.968, 23.319], [5.058, 4.803, 19.792], [3.739, 3.185, 19.539], [3.748, 1.226, 23.688], [2.768, 5.733, 12.608], [7.625, 1.22, 22.22], [5.442, 2.656, 18.57], [3.789, 6.468, 21.734], [2.243, 2.206, 13.523], [9.004, 8.221, 23.693], [2.506, 8.173, 20.082], [2.538, 4.784, 20.111], [3.745, 4.723, 23.694], [6.187, 4.719, 23.744], [3.783, 2.976, 21.734], [6.613, 4.618, 18.472], [5.042, 6.47, 23.319], [6.525, 8.268, 18.595], [2.377, 4.721, 22.218], [9.476, 2.89, 19.589], [9.226, 6.435, 19.577], [3.823, 6.416, 19.61], [6.508, 2.97, 21.93], [10.295, 6.47, 23.315], [6.576, 1.521, 16.238], [7.974, 9.876, 18.017], [7.884, 1.145, 20.043], [-0.03, 1.096, 19.727], [9.034, 2.968, 21.736], [1.186, 4.785, 17.722], [2.791, 3.633, 12.036], [7.625, 4.72, 22.219], [3.818, 9.843, 19.614], [9.037, 9.968, 21.735], [0.938, 4.72, 23.741], [7.765, 6.47, 18.176], [9.308, 9.995, 19.618], [0.938, 1.219, 23.746], [6.194, 8.221, 23.745], [6.511, 9.969, 21.927], [5.038, 2.97, 23.317], [5.186, 6.576, 17.991], [6.539, 4.505, 16.544], [6.513, 6.471, 21.933], [5.045, 9.968, 23.318], [1.261, 9.97, 21.931], [3.788, 9.966, 21.736], [2.512, 6.531, 17.964], [9.038, 6.471, 21.733], [3.379, 1.509, 15.952], [2.38, 8.221, 22.219], [2.374, 1.22, 22.22], [3.001, 1.239, 19.891], [2.939, 3.654, 17.754], [1.264, 6.472, 21.925], [-0.075, 6.696, 17.809], [10.288, 2.968, 23.319], [8.877, 3.357, 12.571], [7.63, 8.22, 22.22], [0.945, 8.218, 23.742], [5.021, 8.132, 19.919], [0.256, 3.121, 14.357], [6.278, 8.374, 16.514], [4.656, 5.724, 13.147], [8.84, 2.774, 15.368], [4.405, 7.528, 16.259], [6.513, 5.203, 9.809], [8.652, 5.098, 16.022], [0.495, 4.703, 15.929], [4.672, 3.388, 15.917], [0.125, 7.691, 10.698], [0.736, 4.067, 12.023], [0.333, 2.777, 17.86], [2.781, 9.502, 17.903], [0.125, 9.81, 17.705], [1.462, 1.04, 17.481], [5.512, 10.26, 18.686], [4.333, 5.75, 15.251], [4.336, 3.77, 13.522], [3.244, 10.254, 13.954], [8.491, 8.936, 16.013]]}, "run_times": ["melt and quench of 2 cells with the learned potential PET-MAD, 64 runs (164 atoms): 1,978 to 8,835 s each on 4 vCPUs (AMD EPYC, Intel Xeon).", "r²SCAN relaxation, 127 runs (164 atoms): 495 to 2,556 s each on 16 vCPUs (AMD EPYC, Intel Xeon).", "HSE06 single point, 4 runs (164 atoms): 1,406 to 2,789 s each on 16 vCPUs (Intel Xeon)."]}